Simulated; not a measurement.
{"formula": "BaAg2SiTeSe3", "space_group": "P1", "property": "effective masses", "method": {"name": "r²SCAN+rVV10 without spin–orbit coupling or phonons, as the bare bands' conductivity masses, averaged over each edge's carriers at 300 K", "program": "The DFT code and BoltzTraP2 26.3.1", "known_error": "In our tests against HSE06 with spin–orbit coupling, r²SCAN's mean masses were 8% off for the electrons of 12 semiconductors and 13% off for the holes of nine, which were mostly too light."}, "notes": ["A carrier's mass is the harmonic mean over directions.", "The distance to the next band is the least at one k-point, among the states within 0.1 eV of the edge.", "Coordinates of k are in the reciprocal axes of the conventional cell.", "The remaining notes are on the crystal's structure and ground state.", "r²SCAN+rVV10 puts Cu's and Ag's filled d levels too high, so such a compound's gap is typically 0.6 to 1.1 eV too narrow, and can close."], "values": {"electron_mass_mₑ": 0.45, "electron_masses_by_direction_mₑ": {"at 8° from [110]": 0.37, "at 19° from the normal to the ab plane": 0.47, "at 15° from [1−1−1]": 0.52}, "electron_density_of_states_mass_mₑ": 0.47, "effective_density_of_conduction_states_at_300_K_per_cm3": 8.1e+18, "conduction_bottom_at": "zone-boundary point k = (0.5, 0.5, −0.5)", "distance_to_the_next_conduction_band_eV": 1.39, "hole_mass_mₑ": 0.36, "hole_masses_by_direction_mₑ": {"at 15° from the normal to the ab plane": 0.27, "at 19° from b": 0.34, "at 17° from [10−1]": 0.61}, "hole_density_of_states_mass_mₑ": 0.37, "effective_density_of_valence_states_at_300_K_per_cm3": 5.6e+18, "valence_top_at": "zone-boundary point k = (0.5, 0.5, −0.5)", "distance_to_the_next_valence_band_eV": 1.47}, "structure": {"cell": {"a": 6.486, "b": 6.527, "c": 6.603, "alpha": 112.45, "beta": 113.89, "gamma": 100.4}, "sites": [["Ag", "1a", 0, 0, 0], ["Ag", "1a", 0.3846, 0.3573, 0.0105], ["Ba", "1a", 0.1792, 0.6834, 0.4757], ["Si", "1a", 0.7183, 0.2119, 0.5235], ["Te", "1a", 0.3687, 0.8452, 0.1122], ["Se", "1a", 0.0603, 0.1792, 0.5204], ["Se", "1a", 0.6696, 0.544, 0.5099], ["Se", "1a", 0.7223, 0.2203, 0.874]], "relaxed_in": "r²SCAN+rVV10", "starting_structure": "a calculated one from the Open Quantum Materials Database"}, "ground_state": {"method": "r²SCAN+rVV10", "program": "dft", "energy_above_hull_meV_per_atom": 42, "magnetic_order": "none"}, "run_times": {"this_property": ["r²SCAN+rVV10 single point with band energies, 5 runs (8 atoms, 5×5×5 k-mesh): from 19 s (bands at 146 k-points) to 34 s (bands at 263 k-points) on 16 vCPUs (AMD EPYC), summing to 2.3 min.", "BoltzTraP2, band interpolation and Boltzmann transport (8 atoms, 2 bands, 641 irreducible k-points): 10 s on 4 vCPUs (Intel Xeon).", "Together these used 38 vCPU-minutes."]}}